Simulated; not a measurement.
{"formula": "MgPdF4", "space_group": "Cmmm", "property": "magnetic ordering temperature, exchange couplings and magnons", "method": {"name": "r²SCAN fit to collinear orders' energies, with a classical Monte Carlo", "program": "The DFT code and UppASD 6.0.2", "known_error": "On insulators in our tests, it came within a quarter of the measured ordering temperature for 8 of 17, and was mostly too high."}, "notes": ["These values belong to the calculated collinear order, which may well not be the real one, and another order would have others.", "The couplings are from the energies of collinear orders, with the relaxed crystal held. 18 runs were made, in cells of up to 24 atoms. The k-meshes have 32 to 72 points.", "The Curie–Weiss temperature is much rougher than an ordering temperature, and can have the wrong sign where couplings compete.", "A coupling's neighbours are the number of such pairs that an atom of its first site has, on average.", "With the same couplings, quantum spins S would have mean-field and Curie–Weiss temperatures (S + 1)/S times as large as these classical ones.", "The remaining notes are on the crystal's structure and ground state.", "r²SCAN can choose the wrong magnetic order, or give one to a crystal that really has none."], "caution": "Some of these results are doubtful; see the notes after them.", "structure": {"cell": {"a": 6.847, "b": 6.899, "c": 3.179}, "sites": [["Mg", "2a", 0, 0, 0], ["Pd", "2c", 0.5, 0, 0.5], ["F", "4h", 0.1827, 0, 0.5], ["F", "4i", 0, 0.2855, 0]], "relaxed_in": "r²SCAN", "starting_structure": "a calculated one from the Alexandria database"}, "values": {"neel_temperature_K": 18, "mean_field_temperature_K": 44, "curie_weiss_temperature_K": 2.6, "model_keeps_the_order": null, "magnon_bandwidth_meV": null, "mean_spins_with_what_they_induce_μB": {"Pd": 2.0}, "chief_couplings": [{"pair": "Pd–Pd", "distance_Å": 3.18, "neighbours": 2, "spins": "parallel", "J_meV": 3.72}, {"pair": "Pd–Pd", "distance_Å": 5.81, "neighbours": 8, "spins": "half opposed", "J_meV": -0.24}, {"pair": "Pd–Pd", "distance_Å": 6.36, "neighbours": 2, "spins": "parallel", "J_meV": -0.2}, {"pair": "Pd–Pd", "distance_Å": 6.85, "neighbours": 2, "spins": "opposed", "J_meV": -2.19}, {"pair": "Pd–Pd", "distance_Å": 6.9, "neighbours": 2, "spins": "opposed", "J_meV": -0.02}]}, "ground_state": {"method": "r²SCAN", "program": "dft", "energy_above_hull_meV_per_atom": 34, "magnetic_order": "antiferromagnetic"}, "notes_on_the_results": {"notes": ["They are fitted to E = −Σ J e·e over pairs of unit vectors, so a positive J favours parallel spins. There are 6 couplings, out to 6.9 Å, which take in those of longer bonds. Of the couplings, 1 is too small to tell from none, and taken as none. The fit misses the energies by 0.01 meV per spin, where those energies span 13 meV per spin.", "All of one atom's couplings add up to: Pd +11.5 meV. In such a sum each counts as positive where it favours this order. In the model, parallel spins lie 5.4 meV per spin above this order, with the structure held.", "Cooled in UppASD, the model ends in a spiral or canted state, 0.01 meV per spin below this order. That gain is 0.1% of the cooled state's energy. In that state the Pd–Pd pairs at 5.81 Å that are parallel in this order have a mean cosine of −0.14, and the Pd–Pd pairs at 5.81 Å that are opposed in this order have a mean cosine of 0.00. The gain is under twice what the fit misses its own energies by, so it doesn't show which state is really lower.", "In a classical Monte Carlo (UppASD) the cooled state orders at 18 K, against 44 K in mean field. That state isn't the collinear order that was calculated, but is nearly level with it and has no net moment either, so its temperatures are taken for the crystal's. In one direction its order has next to no stiffness, since its layers or chains are hardly coupled or since couplings cancel, and a lone layer or chain of such spins never quite orders. So the Monte Carlo's figure is only an estimate: the temperature at which the order spreads across the finite sample that was simulated, or across one of its layers. Whether and where the real crystal orders would depend on its anisotropy and on quantum fluctuations, which are left out.", "The remaining notes are on the crystal's structure and ground state.", "Without a U, the gap in r²SCAN of a compound with moments on an open d shell can be several times too narrow."]}, "run_times": {"this_property": ["r²SCAN single point, 18 runs (spin-polarised): from 7 s (12 atoms, 4×4×4 k-mesh) to 18 s (24 atoms, 32 k-points) on 4 vCPUs (AMD EPYC), summing to 3.2 min.", "UppASD, classical Heisenberg Monte Carlo temperature scan with the model's ground state (2 spins and 16 couplings per cell, supercells of some thousands of spins): 87 s on 16 vCPUs (AMD EPYC).", "Together these used 36 vCPU-minutes."]}}